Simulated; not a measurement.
{"formula": "Cs2KSr2Cl7", "space_group": "I4/mmm", "property": "band gap", "method": {"name": "HSE06, without phonons or spin–orbit coupling, but for the values that name the coupling", "program": "dft"}, "notes": ["Coordinates of k are in the reciprocal axes of the conventional cell."], "structure": {"cell": {"a": 5.583, "c": 28.189}, "sites": [["Cs", "4e", 0, 0, 0.1809], ["K", "2a", 0, 0, 0], ["Sr", "4e", 0, 0, 0.4001], ["Cl", "2b", 0, 0, 0.5], ["Cl", "4e", 0, 0, 0.3001], ["Cl", "8g", 0, 0.5, 0.0935]], "relaxed_in": "r²SCAN+rVV10", "starting_structure": "a calculated one from the Alexandria database"}, "values": {"band_gap_eV": 6.09, "gap_type": "indirect", "valence_top_at": "zone-boundary point k = (0.5, 0.5, 0)", "conduction_bottom_at": "Γ", "least_direct_gap_eV": 6.22, "least_direct_gap_at": "Γ", "band_gap_with_spin_orbit_eV": 6.08}, "ground_state": {"method": "r²SCAN+rVV10", "program": "dft", "energy_above_hull_meV_per_atom": 84, "band_gap_eV": 5.37, "magnetic_order": "none"}, "notes_on_the_results": {"notes": ["The gap with spin–orbit coupling is HSE06's, less the 0.01 eV that the coupling takes from the gap in r²SCAN on this structure."], "on_the_method": {"known_error": "In our tests on 19 halides to which it gave over 6 eV, HSE06 was 2 eV narrower than the measured gap on average."}}, "run_times": {"this_property": ["HSE06 single point with band energies (12 atoms, 25 k-points, bands at 5 k-points): 20 s on 16 vCPUs (Intel Xeon).", "r²SCAN single point, 2 runs (12 atoms): 5 s (25 k-points) and 9 s (100 k-points) on 4 vCPUs (Intel Xeon).", "r²SCAN single point with band energies, 2 runs (12 atoms, 25 k-points): 7 s (bands at 7 k-points) and 11 s (bands at 30 k-points) on 4 vCPUs (Intel Xeon).", "r²SCAN+SOC single point with band energies (12 atoms, 25 k-points, with a search for the band edges over many further k-points): 11 s on 16 vCPUs (Intel Xeon).", "Together these used 10 vCPU-minutes.", "Of these, the runs added for a study of the band edges with spin–orbit coupling (methods run: r²SCAN, r²SCAN+SOC) used 5.1 vCPU-minutes.", "A calculation may also rest on runs that weren't added for it."]}}